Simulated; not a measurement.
{"formula": "CaP2O6", "space_group": "C2/c", "property": "electric field gradients and quadrupole couplings", "method": {"name": "r²SCAN", "program": "dft", "known_error": "In our tests on 74 crystals, 83 quadrupole couplings of various elements lay typically 10% from the measured ones, and within 25% four times in five, though small ones can be far off."}, "notes": ["The gradients are for atoms at rest. Vzz is the tensor's principal value of largest size. A coupling is the size of eQVzz/h, for the isotope's tabulated quadrupole moment Q (Stone, IAEA, INDC(NDS)-0833, 2021). A site's number counts its element's sites in the structure's order.", "The remaining notes are on the crystal's structure and ground state.", "The gap in r²SCAN is typically 20 to 30% too narrow, by our tests."], "caution": "The crystal's structure or ground state is in some doubt; see the notes after the results.", "values": {"sites": {"Ca": {"Vzz_1e21_V_per_m2": 2.79, "asymmetry": 0.6, "isotope": "43Ca", "quadrupole_coupling_size_MHz": 2.75, "highest_NQR_line_MHz": 0.567}, "P": {"Vzz_1e21_V_per_m2": -7.69, "asymmetry": 0.34}, "O1": {"Vzz_1e21_V_per_m2": 8.71, "asymmetry": 0.17, "Vzz_axis": "towards a neighbouring P", "isotope": "17O", "quadrupole_coupling_size_MHz": 5.39, "highest_NQR_line_MHz": 1.61}, "O2": {"Vzz_1e21_V_per_m2": 8.54, "asymmetry": 0.1, "Vzz_axis": "towards a neighbouring P", "isotope": "17O", "quadrupole_coupling_size_MHz": 5.29, "highest_NQR_line_MHz": 1.58}, "O3": {"Vzz_1e21_V_per_m2": 14.1, "asymmetry": 0.31, "Vzz_axis": "at 22° to its shortest bond (to P)", "isotope": "17O", "quadrupole_coupling_size_MHz": 8.72, "highest_NQR_line_MHz": 2.57}}}, "structure": {"cell": {"a": 10.426, "b": 9.723, "c": 4.954, "beta": 104.77}, "sites": [["Ca", "4e", 0, 0.1305, 0.25], ["P", "8f", 0.2189, 0.4163, 0.224], ["O", "8f", 0.1328, 0.0698, 0.6929], ["O", "8f", 0.1581, 0.278, 0.2042], ["O", "8f", 0.1589, 0.4935, 0.935]], "relaxed_in": "r²SCAN", "starting_structure": "a calculated one from the Alexandria database"}, "ground_state": {"method": "r²SCAN", "program": "dft", "energy_above_hull_meV_per_atom": 15, "magnetic_order": "none"}, "notes_on_the_results": {"notes": ["By Löwdin's projections, O1's p orbital along the axis of Vzz holds 1.56 electrons, and the two across it 1.77 each on average; O2's p orbital along the axis of Vzz holds 1.56 electrons, and the two across it 1.77 each on average; O3's p orbital along the axis of Vzz holds 1.47 electrons, and the two across it 1.81 each on average. These counts move charge from anions to cations, so they compare only between sites with like neighbours, and to about 0.03 electron. In our tests such counts followed large changes of a gradient, but not always those of about 10%.", "The remaining notes are on the crystal's structure and ground state.", "The crystal lies 15 meV per atom above another structure of this formula, a measured one (COD 4000621) in space group Cc."]}, "run_times": {"this_property": ["r²SCAN single point with electric field gradients (18 atoms, 168 k-points): 6 s on 16 vCPUs (AMD EPYC).", "r²SCAN single point (18 atoms, 168 k-points): 10 s on 16 vCPUs (AMD EPYC).", "Together these used 4.3 vCPU-minutes."]}}